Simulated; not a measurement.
{"material": "amorphous SiO₂/largely crystalline HfO₂ with an oxide layer of La, at 10.9×10¹⁴ cations/cm²", "family": "thinner and thicker dipole layers between amorphous silica and largely crystalline hafnia", "design": {"dopant": "La", "codopant": null, "share": 50, "cations": 12}, "added_cations_1e14_per_cm2": {"La": 10.88}, "method": "Learned potentials made this structure. NEP89 quenched the two films, and PET-MAD relaxed them, and then, with every mass set to 25 u, melted the middle of the stack at 5000 K, held it at 3200 K for 4.5 ps, cooled it to 1400 K in 9 ps and then to 100 K, and relaxed it. r²SCAN at 500 eV (PAW, Γ point, dipole correction) then relaxed it for up to 12 steps, towards 0.12 eV/Å. Atoms tagged 0 stayed where the potentials put them, and those tagged 2 moved as one body. The undoped stacks' and crystalline oxides' values were calculated beforehand in the DFT code, with the same PAW files. A threshold shift is the vacuum step of a blank, which is the same stack with a layer of HfO₂, less this stack's. The blank's layer has as many cations as this one. What HSE06 adds to the blank is taken from a blank with eight. No cell was tested for whether bonds still join the silica to the hafnia.", "check_against_measurements": "At this dose the method failed its check. With La, Al and Y, mean shifts from the blank were 0.37 V off, where predicting no shift gives 0.29, though the three came out in the measured order. From the stack with no layer, which wasn't the check's zero, they were 0.20 V off. The measured values were interpolated or scaled from other doses, and the other elements and quantities are unchecked at this one. Measured with La alone, in other stacks: −55 mV for each 10¹⁴/cm² (Suarez-Segovia et al., IEEE Electron Device Letters), and −0.35 V from a cap of unknown dose (Sato et al., VLSI Symposium 2008).", "limits": "There is no silicon channel, gate metal or fixed charge, and the layer was put at the interface by hand. The potentials have no explicit long-range electrostatics. PET-MAD's energies favour large dipoles more than r²SCAN's do, so it probably exaggerates differences between layers. The slab's free faces can set its gap. The melt's height is fixed by an assumed volume for each oxide, which the added thickness mostly repeats.", "note": "This is one small glass. Its step scatters from glass to glass by 0.6 to 1.2 V, depending on the layer, so only the mean of many is a prediction. A state's shares are as the DFT code divides it among the atoms, and another division would give other shares.", "zero_of_the_shifts": "The blank only adds HfO₂ to HfO₂, which should shift nothing, yet its vacuum step lies 0.41 ± 0.05 V from that of the stack with no layer, for an unknown cause. So the zero of these shifts is unsure by about that much, and those from the blank were mostly more negative than the measured ones.", "threshold_shift_of_all_cells_V": {"mean": -0.911, "standard_error": 0.063, "cells": 128, "mean_from_the_stack_with_no_layer": -0.501}, "r2SCAN": {"vacuum_step_hafnia_less_silica_eV": -0.782, "slab_gap_eV": 4.222, "highest_filled_state_shares": {"Si": 0.01, "O": 0.93, "Hf": 0.01, "La": 0.05}, "lowest_empty_state_shares": {"Si": 0.0, "O": 0.39, "Hf": 0.6, "La": 0.01}, "threshold_shift_V": -0.671, "largest_force_left_eV_per_angstrom": 0.058, "dopants": {"La": {"effective_coordination_number": 5.5, "oxygen_bond_angstrom": 2.428, "share_of_its_oxygens_on_Si": 0.54, "share_of_its_oxygens_on_Hf": 0.41}}, "Si_O_Si_bridges": 39, "oxygens_on_one_Si": 18, "O_O_bonds": 0}, "structure_from_the_learned_potentials": {"cell_angstrom": [10.5, 10.5, 31.0], "elements": "Si O O O O Si O Si O O O O O O O O Si O O O O Si Si O Si Si Si Si O O O O O O O O O Si O O O Si Si O O O Si O Si Si Si Si O O Si O O O O O O O Si Si O O Si Si O Si O O O O O O O Hf O O O O O O Hf Hf Hf Hf Hf Hf Hf O O Hf Hf Hf Hf Hf Hf Hf Hf Hf Hf O O O O O Hf O O O Hf O O Hf O O O O O O O O O O O O O Hf O O Hf O O O O O Hf O O O O O O La La O La O O O O O La O O La La O La La O O O La O O O La La O O La", "tags": "000001100110010111111111100010001000000110111110011101001001010011111110221112121112121112222121111112212212211121221112221222122211222211122112111111111111111111111111111111", "positions_angstrom": [[9.438, 1.567, 7.309], [3.667, 6.087, 7.468], [10.252, 8.343, 5.688], [7.912, 2.169, 7.462], [0.241, 3.894, 8.59], [1.129, 8.754, 11.034], [5.943, 8.044, 18.597], [0.986, 3.529, 7.217], [6.335, 0.138, 7.223], [9.412, 5.145, 15.097], [5.31, 8.392, 11.471], [3.45, 8.221, 8.992], [4.907, 9.695, 5.332], [0.397, 2.615, 14.034], [9.073, 8.654, 8.188], [4.958, 4.114, 12.841], [1.336, 5.852, 11.924], [8.962, 1.036, 13.413], [0.188, 5.215, 10.951], [3.381, 2.099, 12.853], [1.874, 7.275, 11.206], [6.142, 7.225, 10.731], [7.179, 9.125, 18.39], [4.637, 6.591, 13.856], [9.894, 4.788, 9.619], [6.342, 1.71, 7.579], [2.511, 9.424, 8.402], [1.383, 8.343, 5.892], [0.842, 6.278, 13.373], [2.467, 2.821, 7.339], [5.47, 8.047, 7.272], [5.261, 2.635, 6.762], [8.335, 1.009, 10.552], [9.355, 0.16, 6.528], [1.267, 4.969, 6.543], [10.402, 2.577, 6.453], [9.43, 6.233, 8.928], [3.481, 10.419, 5.743], [10.253, 1.352, 8.703], [1.74, 9.744, 9.833], [5.438, 6.589, 9.435], [2.72, 5.62, 6.222], [3.825, 0.981, 14.016], [8.816, 3.559, 9.964], [5.908, 1.937, 9.125], [6.328, 5.987, 11.733], [3.34, 3.732, 13.16], [7.583, 8.795, 5.943], [6.082, 9.27, 6.408], [5.47, 9.472, 12.716], [5.643, 5.573, 13.154], [9.05, 7.71, 9.458], [2.229, 6.995, 5.458], [10.408, 2.23, 11.455], [9.071, 9.065, 6.599], [2.196, 9.582, 5.173], [4.016, 9.967, 13.328], [1.453, 8.596, 7.498], [3.56, 4.339, 5.555], [7.64, 7.783, 10.319], [3.37, 10.364, 7.384], [10.069, 8.321, 10.558], [4.518, 7.212, 8.281], [3.714, 2.834, 6.242], [8.544, 3.578, 13.06], [7.467, 3.373, 15.523], [9.74, 2.418, 12.958], [8.136, 4.396, 14.484], [2.513, 4.695, 12.101], [9.517, 1.98, 10.097], [6.267, 0.229, 12.1], [3.457, 1.497, 5.312], [0.345, 9.812, 23.8], [3.849, 2.039, 24.009], [9.129, 3.686, 22.158], [0.402, 8.761, 20.194], [3.896, 0.97, 18.698], [7.348, 0.566, 25.389], [3.759, 6.068, 19.816], [7.344, 9.812, 23.802], [7.977, 5.762, 20.202], [5.636, 5.772, 21.555], [2.217, 3.274, 22.174], [5.596, 6.973, 25.82], [7.352, 10.028, 21.624], [3.847, 0.565, 25.388], [5.629, 1.722, 19.546], [7.278, 4.381, 21.587], [1.946, 7.252, 20.594], [2.096, 8.404, 24.285], [9.097, 3.157, 24.305], [9.095, 4.531, 25.774], [2.098, 1.716, 25.824], [9.096, 7.481, 20.344], [5.597, 8.403, 24.285], [0.343, 10.031, 21.697], [2.288, 2.219, 19.519], [3.944, 4.504, 21.633], [3.07, 5.846, 17.749], [5.33, 7.432, 20.455], [3.756, 10.026, 21.731], [7.346, 5.823, 25.399], [3.846, 5.823, 25.399], [5.326, 8.615, 22.17], [9.096, 6.972, 25.82], [5.595, 9.777, 25.752], [9.206, 8.58, 22.158], [2.094, 4.531, 25.773], [5.597, 3.155, 24.305], [3.712, 7.547, 16.692], [6.952, 5.489, 14.12], [2.092, 0.614, 21.143], [0.346, 5.822, 25.398], [1.201, 0.96, 18.402], [3.844, 4.563, 23.82], [0.347, 0.566, 25.388], [6.96, 9.542, 16.84], [5.521, 0.567, 21.344], [9.447, 3.644, 17.807], [0.345, 4.564, 23.818], [5.596, 4.531, 25.773], [7.347, 4.565, 23.818], [2.063, 8.676, 22.203], [0.347, 2.041, 24.009], [9.099, 9.776, 25.753], [2.095, 6.972, 25.818], [8.69, 8.452, 18.562], [3.846, 7.287, 24.003], [0.345, 7.286, 24.001], [9.097, 8.402, 24.285], [7.131, 3.071, 20.039], [7.09, 0.006, 19.35], [2.098, 3.155, 24.305], [9.097, 1.715, 25.827], [7.346, 7.286, 24.002], [7.348, 2.041, 24.01], [2.459, 3.716, 17.93], [5.599, 3.358, 22.262], [0.532, 4.372, 21.668], [5.599, 1.716, 25.827], [2.097, 9.778, 25.753], [2.259, 5.72, 21.853], [0.113, 6.16, 20.71], [3.842, 9.811, 23.8], [1.265, 8.846, 16.025], [4.276, 2.859, 16.498], [9.752, 7.354, 16.214], [9.103, 0.505, 21.251], [8.62, 9.428, 12.487], [7.723, 6.489, 16.815], [3.02, 3.994, 14.701], [6.224, 2.188, 17.668], [1.808, 7.259, 18.6], [4.885, 5.069, 17.113], [6.474, 2.269, 11.165], [9.258, 8.91, 14.586], [5.215, 1.487, 14.672], [7.422, 0.952, 15.544], [5.942, 7.434, 15.909], [0.562, 3.077, 20.12], [0.468, 0.169, 14.83], [7.35, 4.506, 17.906], [3.639, 8.697, 20.196], [9.521, 1.069, 16.459], [6.469, 8.877, 13.837], [9.447, 1.638, 18.806], [7.239, 8.285, 20.725], [2.772, 0.913, 15.244], [1.536, 5.881, 16.324], [2.535, 9.458, 17.908], [0.576, 3.768, 16.116], [0.808, 9.497, 12.416], [4.126, 3.112, 20.109], [2.458, 7.28, 14.633]]}, "structure_after_r2SCAN": {"cell_angstrom": [10.5, 10.5, 31.0], "elements": "Si O O O O Si O Si O O O O O O O O Si O O O O Si Si O Si Si Si Si O O O O O O O O O Si O O O Si Si O O O Si O Si Si Si Si O O Si O O O O O O O Si Si O O Si Si O Si O O O O O O O Hf O O O O O O Hf Hf Hf Hf Hf Hf Hf O O Hf Hf Hf Hf Hf Hf Hf Hf Hf Hf O O O O O Hf O O O Hf O O Hf O O O O O O O O O O O O O Hf O O Hf O O O O O Hf O O O O O O La La O La O O O O O La O O La La O La La O O O La O O O La La O O La", "tags": "000001100110010111111111100010001000000110111110011101001001010011111110221112121112121112222121111112212212211121221112221222122211222211122112111111111111111111111111111111", "positions_angstrom": [[9.438, 1.567, 7.309], [3.667, 6.087, 7.468], [10.252, 8.343, 5.688], [7.912, 2.169, 7.462], [0.241, 3.894, 8.59], [1.237, 8.73, 10.993], [6.514, 8.018, 18.416], [0.986, 3.529, 7.217], [6.335, 0.138, 7.223], [9.743, 5.109, 14.959], [5.341, 8.349, 11.405], [3.45, 8.221, 8.992], [4.907, 9.695, 5.332], [0.738, 2.667, 13.846], [9.073, 8.654, 8.188], [5.208, 4.126, 12.697], [1.515, 5.839, 11.865], [9.251, 1.108, 13.337], [0.318, 5.232, 10.923], [3.681, 2.094, 12.695], [2.0, 7.265, 11.12], [6.231, 7.233, 10.659], [7.726, 9.122, 18.191], [4.928, 6.576, 13.742], [9.937, 4.809, 9.64], [6.342, 1.71, 7.579], [2.511, 9.424, 8.402], [1.383, 8.343, 5.892], [1.115, 6.29, 13.334], [2.467, 2.821, 7.339], [5.47, 8.047, 7.272], [5.261, 2.635, 6.762], [8.453, 1.05, 10.598], [9.355, 0.16, 6.528], [1.267, 4.969, 6.543], [10.402, 2.577, 6.453], [9.43, 6.233, 8.928], [3.481, 10.419, 5.743], [10.253, 1.352, 8.703], [1.772, 9.778, 9.814], [5.479, 6.58, 9.394], [2.72, 5.62, 6.222], [4.125, 1.014, 13.909], [8.853, 3.591, 9.989], [5.912, 1.942, 9.113], [6.551, 5.981, 11.6], [3.59, 3.729, 13.015], [7.583, 8.795, 5.943], [6.082, 9.27, 6.408], [5.641, 9.45, 12.598], [5.927, 5.566, 13.037], [9.107, 7.719, 9.456], [2.229, 6.995, 5.458], [10.623, 2.272, 11.319], [9.071, 9.065, 6.599], [2.196, 9.582, 5.173], [4.22, 9.962, 13.274], [1.453, 8.596, 7.498], [3.56, 4.339, 5.555], [7.696, 7.866, 10.274], [3.37, 10.364, 7.384], [10.17, 8.301, 10.529], [4.518, 7.212, 8.281], [3.714, 2.834, 6.242], [8.835, 3.624, 12.924], [7.731, 3.408, 15.374], [10.023, 2.471, 12.839], [8.444, 4.412, 14.348], [2.713, 4.679, 11.985], [9.594, 2.028, 10.082], [6.402, 0.186, 11.929], [3.457, 1.497, 5.312], [0.932, 9.861, 23.569], [4.437, 2.087, 23.778], [9.708, 3.723, 21.941], [0.986, 8.828, 19.961], [4.411, 1.003, 18.519], [7.936, 0.615, 25.158], [4.296, 6.103, 19.622], [7.931, 9.861, 23.571], [8.551, 5.801, 20.007], [6.215, 5.8, 21.331], [2.801, 3.316, 21.935], [6.183, 7.022, 25.589], [7.929, 10.06, 21.396], [4.435, 0.613, 25.157], [6.149, 1.752, 19.352], [7.861, 4.405, 21.359], [2.525, 7.291, 20.411], [2.684, 8.452, 24.054], [9.684, 3.205, 24.074], [9.682, 4.579, 25.543], [2.685, 1.765, 25.593], [9.678, 7.526, 20.121], [6.184, 8.452, 24.054], [0.924, 10.086, 21.471], [2.824, 2.276, 19.319], [4.518, 4.553, 21.4], [3.527, 5.91, 17.541], [5.894, 7.463, 20.252], [4.333, 10.064, 21.497], [7.933, 5.872, 25.168], [4.433, 5.872, 25.168], [5.901, 8.656, 21.946], [9.683, 7.021, 25.589], [6.182, 9.826, 25.521], [9.803, 8.622, 21.93], [2.682, 4.579, 25.542], [6.185, 3.204, 24.074], [4.122, 7.653, 16.5], [7.259, 5.499, 13.967], [2.665, 0.653, 20.926], [0.933, 5.871, 25.167], [1.683, 1.048, 18.233], [4.432, 4.612, 23.588], [0.935, 0.615, 25.157], [7.425, 9.532, 16.658], [6.095, 0.597, 21.132], [9.929, 3.739, 17.629], [0.933, 4.613, 23.587], [6.183, 4.58, 25.542], [7.934, 4.614, 23.588], [2.639, 8.728, 21.984], [0.934, 2.09, 23.778], [9.687, 9.824, 25.522], [2.682, 7.021, 25.587], [9.244, 8.465, 18.333], [4.434, 7.335, 23.772], [0.933, 7.335, 23.77], [9.684, 8.451, 24.054], [7.701, 3.082, 19.823], [7.653, 0.007, 19.142], [2.686, 3.204, 24.074], [9.685, 1.764, 25.596], [7.933, 7.335, 23.771], [7.936, 2.09, 23.779], [2.973, 3.772, 17.725], [6.171, 3.394, 22.029], [1.104, 4.433, 21.453], [6.187, 1.764, 25.596], [2.685, 9.826, 25.522], [2.834, 5.767, 21.671], [0.686, 6.218, 20.534], [4.429, 9.86, 23.569], [1.624, 8.903, 15.855], [4.789, 2.952, 16.313], [10.14, 7.368, 15.942], [9.676, 0.553, 21.043], [8.782, 9.527, 12.376], [8.158, 6.536, 16.624], [3.339, 3.97, 14.567], [6.73, 2.191, 17.484], [2.303, 7.281, 18.429], [5.355, 5.177, 16.883], [6.534, 2.295, 11.15], [9.507, 9.02, 14.463], [5.563, 1.489, 14.472], [7.816, 0.981, 15.458], [6.332, 7.455, 15.759], [1.113, 3.158, 19.91], [0.792, 0.218, 14.674], [7.844, 4.573, 17.725], [4.208, 8.731, 19.973], [9.925, 1.145, 16.323], [6.698, 8.855, 13.661], [9.937, 1.735, 18.662], [7.822, 8.309, 20.529], [3.097, 1.009, 15.15], [1.988, 5.934, 16.14], [2.906, 9.518, 17.742], [1.047, 3.806, 15.924], [0.987, 9.478, 12.376], [4.691, 3.172, 19.867], [2.82, 7.396, 14.449]]}, "run_times": ["melt and quench of 2 cells with the learned potential PET-MAD, 64 runs (174 atoms): 2,395 to 6,739 s each on 4 vCPUs (AMD EPYC, Intel Xeon).", "r²SCAN relaxation, 128 runs (174 atoms): 139 to 1,175 s each on 16 vCPUs (AMD EPYC, Intel Xeon).", "HSE06 single point, 4 runs (174 atoms): 492 to 1,382 s each on 16 vCPUs (AMD EPYC, Intel Xeon)."]}